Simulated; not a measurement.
{"material": "Pd(001) on TiSi-ended Ti₅Si₃(10−11) (Mn₅Si₃ structure)", "family": "metal films on ceramics with which they would react", "design": {"metal": "Pd(001)", "substrate": "Ti5Si3(10-11):TiSi"}, "interface": "Pd(001) on TiSi-ended Ti₅Si₃(10−11) (Mn₅Si₃ structure)", "metal_structure": "fcc", "model": "A clean film on a clean face, at 0 K. It is strained to a common cell with at least six of its atoms to a layer, and never to a smaller one or a multiple of that, even where the two lattices match, so it usually meets the face at many different sites. The work of adhesion is the work to part them, or twice the metal's surface energy if that is less. The contact angle follows from it by the Young–Dupré equation.", "method": "r²SCAN+rVV10 with PAW at 450 eV, in the DFT code. The learned potential PET-MAD searched for the face's reconstruction and the film's placing, and DFT relaxed the lowest that it found, with the ceramic's lower half held and the film's outer layers rigid. There is no dipole correction. Each material's crystal and surface energy, and an insulator's band edges, were calculated once beforehand, and aren't among this design's timed runs.", "check_against_measurements": {"summary": "This method failed its check. On 45 pairs that would react, changes in the work of adhesion were 1.3 J/m² from those of liquid drops, mostly read at second hand, where 0.45 was allowed and predicting none gives 0.94. Under half of the large changes had the right sign. The drops' works were divided by 0.78, for temperature. A real drop lies on the products of its reaction, while this film lies on the unreacted crystal. The angle was not scored, and the height and any barrier are unchecked.", "properties": {}}, "warnings": ["This face's ending names its highest atoms, or an ionic crystal's highest cation, which needn't make up its whole outer plane."], "work_of_adhesion_J_per_m2": 4.2, "work_to_part_J_per_m2": 4.7, "work_to_part_before_sides_relax_J_per_m2": 5.36, "work_to_part_by_PET_MAD_J_per_m2": 4.18, "given_back_as_sides_relax_J_per_m2": {"film": 0.31, "ceramic": 0.34}, "contact_angle_degrees": 0, "metal_surface_energy_J_per_m2": 2.1, "ceramic_surface_energy_mean_of_both_faces_J_per_m2": 2.6, "first_layer_above_highest_ceramic_atom_angstrom": 0.95, "first_layer_to_nearest_ceramic_atom": {"Pd–Ti": {"least_angstrom": 2.47, "mean_angstrom": 2.54, "film_atoms": 8, "film_atoms_near_the_least": 8, "near_means_within_angstrom": 0.35}, "Pd–Si": {"least_angstrom": 2.28, "mean_angstrom": 2.57, "film_atoms": 8, "film_atoms_near_the_least": 6, "near_means_within_angstrom": 0.35}}, "in_the_top_angstrom_of_a_cell_of_the_bare_face": "3 Ti and 3 Si", "area_angstrom2": 61.0, "film_principal_strains": [0.0551, -0.0452], "angle_as_laid_between_film_shortest_in_plane_bond_and_face_shortest_repeat_degrees": 47.9, "k_mesh": [4, 3, 1], "crystals": ["Ti₅Si₃ is indexed in P63/mcm, with a = 7.432 Å, c = 5.100 Å, as DFT relaxed it. It started from the Crystallography Open Database's entry 1541130, which PET-MAD relaxed first."], "structure_relaxed_by_PET_MAD": {"cell_angstrom": [[3.064, 6.771, 0.0], [-9.014, 0.0, 0.0], [0.0, 0.0, 29.343]], "elements": ["Ti", "Ti", "Si", "Ti", "Ti", "Si", "Ti", "Si", "Ti", "Ti", "Si", "Ti", "Ti", "Si", "Ti", "Si", "Ti", "Ti", "Si", "Ti", "Ti", "Si", "Ti", "Si", "Ti", "Ti", "Si", "Ti", "Ti", "Si", "Ti", "Si", "Ti", "Ti", "Si", "Ti", "Ti", "Si", "Ti", "Si", "Ti", "Ti", "Si", "Ti", "Ti", "Si", "Ti", "Si", "Pd", "Pd", "Pd", "Pd", "Pd", "Pd", "Pd", "Pd", "Pd", "Pd", "Pd", "Pd", "Pd", "Pd", "Pd", "Pd", "Pd", "Pd", "Pd", "Pd", "Pd", "Pd", "Pd", "Pd", "Pd", "Pd", "Pd", "Pd", "Pd", "Pd", "Pd", "Pd"], "positions_angstrom": [[-3.651, 2.605, 5.5], [1.181, 2.77, 5.7], [-3.85, 0.12, 5.846], [-1.268, 0.476, 5.846], [-5.739, 4.661, 6.399], [-7.718, 0.254, 6.165], [-2.682, 5.23, 6.44], [-1.295, 3.04, 6.533], [-5.732, 1.572, 7.215], [0.328, 4.964, 7.283], [-4.104, 3.46, 7.873], [-2.686, 1.252, 7.895], [0.307, 1.906, 8.243], [2.285, 6.273, 8.226], [-4.134, 5.951, 8.548], [-1.558, 6.375, 8.6], [-6.443, 3.924, 9.23], [-1.888, 3.914, 9.218], [-6.73, 1.439, 9.786], [-4.148, 1.856, 9.914], [0.384, 5.937, 10.229], [-1.565, 1.589, 10.231], [-5.594, 6.61, 10.554], [-4.212, 4.385, 10.652], [0.381, 2.899, 11.237], [-2.561, 6.257, 11.225], [1.995, 4.79, 11.864], [-5.626, 2.546, 11.882], [-2.546, 3.237, 12.225], [-3.69, 0.816, 12.282], [-1.101, 0.551, 12.572], [-7.522, 0.916, 12.653], [-0.356, 5.26, 13.326], [-4.774, 5.23, 13.204], [-0.63, 2.788, 13.862], [-7.042, 3.13, 13.941], [-5.582, 0.474, 14.295], [-4.413, 2.902, 14.145], [-2.524, 1.18, 14.647], [1.887, 5.648, 14.518], [-2.567, 4.328, 15.218], [-8.644, 0.707, 15.233], [-0.781, 6.157, 15.905], [0.545, 3.891, 15.971], [-5.501, 4.531, 16.097], [-6.736, 1.913, 16.228], [-4.171, 2.021, 16.565], [-1.586, 2.545, 16.737], [-2.46, 0.661, 17.74], [-0.902, 4.622, 17.887], [-3.498, 3.974, 17.878], [-6.016, 2.843, 18.182], [0.352, 2.02, 17.886], [-5.407, 0.106, 17.618], [-4.867, 6.305, 17.678], [1.767, 5.153, 17.902], [-0.552, 0.271, 19.881], [0.998, 3.635, 19.984], [-1.645, 2.771, 19.795], [-4.197, 1.875, 19.836], [-6.921, 1.038, 19.93], [-0.077, 6.151, 19.97], [-2.678, 5.378, 19.973], [-5.297, 4.598, 19.958], [-2.372, 1.105, 21.897], [-0.841, 4.491, 21.897], [-3.477, 3.644, 21.897], [-6.113, 2.798, 21.897], [0.264, 1.952, 21.897], [-5.009, 0.259, 21.897], [-4.581, 6.183, 21.897], [1.796, 5.337, 21.897], [-0.502, 0.259, 23.843], [1.03, 3.644, 23.843], [-1.606, 2.798, 23.843], [-4.243, 1.952, 23.843], [-6.879, 1.105, 23.843], [-0.075, 6.183, 23.843], [-2.711, 5.337, 23.843], [-5.347, 4.491, 23.843]]}, "structure_relaxed_by_DFT": {"cell_angstrom": [[3.064, 6.771, 0.0], [-9.014, 0.0, 0.0], [0.0, 0.0, 29.343]], "elements": ["Ti", "Ti", "Si", "Ti", "Ti", "Si", "Ti", "Si", "Ti", "Ti", "Si", "Ti", "Ti", "Si", "Ti", "Si", "Ti", "Ti", "Si", "Ti", "Ti", "Si", "Ti", "Si", "Ti", "Ti", "Si", "Ti", "Ti", "Si", "Ti", "Si", "Ti", "Ti", "Si", "Ti", "Ti", "Si", "Ti", "Si", "Ti", "Ti", "Si", "Ti", "Ti", "Si", "Ti", "Si", "Pd", "Pd", "Pd", "Pd", "Pd", "Pd", "Pd", "Pd", "Pd", "Pd", "Pd", "Pd", "Pd", "Pd", "Pd", "Pd", "Pd", "Pd", "Pd", "Pd", "Pd", "Pd", "Pd", "Pd", "Pd", "Pd", "Pd", "Pd", "Pd", "Pd", "Pd", "Pd"], "positions_angstrom": [[-3.651, 2.605, 5.5], [1.181, 2.77, 5.7], [-3.85, 0.12, 5.846], [-1.268, 0.476, 5.846], [-5.739, 4.661, 6.399], [-7.718, 0.254, 6.165], [-2.682, 5.23, 6.44], [-1.295, 3.04, 6.533], [-5.732, 1.572, 7.215], [0.328, 4.964, 7.283], [-4.104, 3.46, 7.873], [-2.686, 1.252, 7.895], [0.307, 1.906, 8.243], [2.285, 6.273, 8.226], [-4.134, 5.951, 8.548], [-1.558, 6.375, 8.6], [-6.443, 3.924, 9.23], [-1.888, 3.914, 9.218], [-6.73, 1.439, 9.786], [-4.148, 1.856, 9.914], [0.384, 5.937, 10.229], [-1.565, 1.589, 10.231], [-5.594, 6.61, 10.554], [-4.212, 4.385, 10.652], [0.398, 2.894, 11.221], [-2.558, 6.249, 11.21], [1.981, 4.795, 11.888], [-5.624, 2.556, 11.864], [-2.535, 3.231, 12.203], [-3.704, 0.828, 12.306], [-1.104, 0.554, 12.546], [-7.52, 0.913, 12.64], [-0.338, 5.262, 13.33], [-4.749, 5.211, 13.16], [-0.6, 2.78, 13.848], [-6.998, 3.102, 13.946], [-5.59, 0.463, 14.274], [-4.387, 2.87, 14.111], [-2.474, 1.185, 14.657], [1.898, 5.623, 14.471], [-2.529, 4.292, 15.142], [-8.596, 0.636, 15.184], [-0.787, 6.139, 15.835], [0.575, 3.896, 15.961], [-5.434, 4.517, 15.992], [-6.755, 1.856, 16.242], [-4.175, 2.035, 16.516], [-1.626, 2.598, 16.851], [-2.492, 0.655, 17.696], [-0.864, 4.66, 17.874], [-3.485, 3.998, 17.837], [-6.008, 2.88, 18.136], [0.363, 2.021, 17.857], [-5.347, 0.144, 17.608], [-4.796, 6.323, 17.601], [1.822, 5.196, 17.825], [-0.521, 0.282, 19.828], [1.047, 3.664, 19.928], [-1.61, 2.78, 19.757], [-4.172, 1.907, 19.798], [-6.901, 1.063, 19.881], [-0.045, 6.178, 19.933], [-2.663, 5.397, 19.929], [-5.28, 4.626, 19.904], [-2.345, 1.126, 21.825], [-0.813, 4.512, 21.825], [-3.449, 3.665, 21.825], [-6.086, 2.819, 21.825], [0.292, 1.972, 21.825], [-4.981, 0.28, 21.825], [-4.554, 6.204, 21.825], [1.823, 5.358, 21.825], [-0.474, 0.28, 23.771], [1.057, 3.665, 23.771], [-1.579, 2.819, 23.771], [-4.215, 1.972, 23.771], [-6.852, 1.126, 23.771], [-0.047, 6.204, 23.771], [-2.683, 5.358, 23.771], [-5.32, 4.512, 23.771]]}, "work_of_adhesion_is_capped": "The calculated work to part is larger than the metal's own work of cohesion, so the work of adhesion is the latter. The work to part is the interface's, and a margin of under about 0.1 J/m² doesn't settle which would break first.", "notes_on_the_results": {"warnings": ["The ceramic's top, from which the height is taken, is at its highest Si, and 0.28 Å above the bare face's. Of the atoms in its outer 1 Å, 1 of 3 Si has risen by 0.44 Å. The rest have kept their heights within 0.1 Å.", "By PET-MAD's energies of known phases, these two would react, by 0.43 eV an atom. This is their contact before any new phase has grown."]}, "run_times": ["search of a film's placings with PET-MAD (80 atoms): 91 s on 16 vCPUs (AMD EPYC).", "r²SCAN+rVV10 relaxation of a slab, 5 runs (32 to 80 atoms): 95 to 562 s each on 16 vCPUs (Intel Xeon)."]}